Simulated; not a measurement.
{"formula": "AgGaTe2", "space_group": "P-4m2", "property": "second-order optical susceptibility", "method": {"name": "r²SCAN perturbation theory to third order, for the electrons at low frequency with the ions held, on the structure from r²SCAN+rVV10", "program": "The DFT code, with our own scripts for the figures over directions", "known_error": "The error of these figures isn't known, since our tests against measurement counted no such run."}, "notes": ["The response has local fields but no excitons, and keeps r²SCAN's own gap, which is about 0.1 eV on its k-mesh, though a mesh can miss the band edges.", "The remaining notes are on the crystal's structure and ground state.", "r²SCAN+rVV10 puts Cu's and Ag's filled d levels too high, so such a compound's gap is typically 0.6 to 1.1 eV too narrow, and can close."], "caution": "Some of these results are doubtful; see the notes after them.", "structure": {"cell": {"a": 4.306, "c": 6.51}, "sites": [["Ag", "1a", 0, 0, 0], ["Ga", "1c", 0.5, 0.5, 0.5], ["Te", "2g", 0, 0.5, 0.262]], "relaxed_in": "r²SCAN+rVV10", "starting_structure": "a calculated one from the Materials Project"}, "values": {"powder_d_pm_per_V": null, "largest_d_with_pump_and_harmonic_polarised_alike_pm_per_V": null}, "ground_state": {"method": "r²SCAN+rVV10", "program": "dft", "energy_above_hull_meV_per_atom": 32, "magnetic_order": "none"}, "notes_on_the_results": {"notes": ["This run failed a check, so its figures are only in these notes, as calculated, and aren't given as values. In r²SCAN+rVV10 the gap is only 0.09 eV, under our limit of 0.3 eV, below which a response of third order may be far off. In r²SCAN+rVV10 the least direct gap is only 0.09 eV, under our limit of 0.7 eV, below which a response of third order depends strongly on the gap, and may not be converged.", "d = χ⁽²⁾/2 in pm/V, with x, y and z along a, b and c: d₃₁ = −171, and symmetry gives the rest.", "Kurtz and Perry's root mean square over orientations, as for a powder, is 144 pm/V. With the pump and its harmonic polarised alike, d reaches 197 pm/V, at θ = 55° from z and φ = 0° from x.", "The electrons' refractive index at low frequency is 3.599 for light polarised across c and 3.369 along it. Miller's ratio, the powder's d over the cube of the mean susceptibility of 11.4, is 0.097 pm/V. The run bounds its own numerical error at 0.62 pm/V in an entry of d.", "Spin–orbit coupling, which this response leaves out, closes the crystal's calculated gap, and if it closes the real one these values don't hold.", "The remaining notes are on the crystal's structure and ground state.", "The crystal lies 32 meV per atom above another structure of this formula, a measured one (COD 1509354) in space group I-42d."]}, "run_times": {"this_property": ["r²SCAN DFPT Raman tensors and χ⁽²⁾ with their ground state (4 atoms, 144 k-points, 5,324-point k-mesh for the density and further k-points of its own for the field's response): 8.2 min on 16 vCPUs (AMD EPYC)."]}}